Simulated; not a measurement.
{"formula": "La2Pd3AgZn4", "space_group": "P-4m2", "property": "relaxed structure and formation energy", "method": {"name": "r²SCAN", "program": "dft", "known_error": "On alloys and other crystals with few anions or none in our tests, it missed measured formation enthalpies by 0.05 eV per atom and volumes by 1.5% on average. Its competing phases and elements may have used any of our builds. Put on one zero, their energies agreed within 0.13 meV per atom in nine of ten, but about one magnetic run in fifty ended in another state."}, "notes": ["A learned potential took the relaxation's first steps, and DFT finished it. No distortion of lower symmetry was looked for, except any that an order of spins or orbitals brings, so the crystal may be unstable against one.", "The hull is built from a list of measured and predicted phases of these elements, in the same method. Most of those were relaxed by a learned potential and then loosely by DFT, which in a few left the potential's cell as it was.", "In our tests the cohesive energies of 22 transition metals missed by 0.4 eV per atom on average, and a compound carries its elements' errors in proportion.", "The states at the Fermi level are averaged over about 0.1 eV.", "A label such as Pd1 counts that element's sites, in the structure's order.", "The formation energy is relative to double hcp La, fcc Pd (ferromagnetic in r²SCAN, unlike the real metal; the moments lower that metal by about 10 meV per Pd atom), fcc Ag and hcp Zn.", "Our list of phases has no other structure of this formula, so none was compared."], "structure": {"cell": {"a": 4.269, "c": 10.786}, "sites": [["La", "2g", 0, 0.5, 0.2544], ["Pd", "1a", 0, 0, 0], ["Pd", "2g", 0, 0.5, 0.6319], ["Ag", "1b", 0.5, 0.5, 0], ["Zn", "1c", 0.5, 0.5, 0.5], ["Zn", "1d", 0, 0, 0.5], ["Zn", "2g", 0, 0.5, 0.8668]], "relaxed_in": "r²SCAN", "before_relaxation": {"source": "a calculated one from the Alexandria database", "space_group": "P-4m2", "cell": {"a": 4.359, "c": 10.628}, "sites": [["La", "2g", 0, 0.5, 0.2527], ["Pd", "1a", 0, 0, 0], ["Pd", "2g", 0, 0.5, 0.6304], ["Ag", "1b", 0.5, 0.5, 0], ["Zn", "1c", 0.5, 0.5, 0.5], ["Zn", "1d", 0, 0, 0.5], ["Zn", "2g", 0, 0.5, 0.867]]}}, "values": {"formation_energy_eV_per_atom": -0.571, "energy_above_hull_meV_per_atom": 42, "cohesive_energy_eV_per_atom": 3.46, "band_gap_eV": 0.0, "states_at_fermi_level_per_eV_per_atom": 0.51, "unenhanced_sommerfeld_coefficient_mJ_per_K2_per_mol_of_atoms": 1.19, "density_g_per_cm3": 8.16, "volume_Å3_per_atom": 19.66, "magnetic_order": "none", "dimensions_of_bonding": 3, "is_polar": false, "nearest_neighbours_Å": {"Pd–Zn": 2.53, "Ag–Zn": 2.57, "La–Pd": 3.26}, "neighbours": {"La": "6 Pd (4 at 3.26 and 2 at 3.48 Å), 8 Zn (4 at 3.29 and 4 at 3.40 Å) and 2 Ag at 3.48 Å", "Pd1": "4 Zn at 2.57 Å, 4 Ag at 3.02 Å and 4 La at 3.48 Å [distorted cuboctahedron]", "Pd2": "5 Zn (1 at 2.53 and 4 at 2.57 Å) and 4 La at 3.26 Å", "Ag": "4 Zn at 2.57 Å, 4 Pd at 3.02 Å and 4 La at 3.48 Å [distorted cuboctahedron]", "Zn1 and Zn2": "4 Pd at 2.57 Å, 4 Zn at 3.02 Å and 4 La at 3.40 Å [distorted cuboctahedron]", "Zn3": "3 Pd (1 at 2.53 and 2 at 2.57 Å), 2 Ag at 2.57 Å and 4 La at 3.29 Å"}, "lowest_mixture_of_other_formulas": [{"formula": "LaPd2Zn3", "space_group": "P6/mmm", "share_of_atoms": 0.616, "formation_energy_eV_per_atom": -0.64, "structure_is_by_analogy": true}, {"formula": "La3Pd4Zn4", "space_group": "Immm", "share_of_atoms": 0.25, "formation_energy_eV_per_atom": -0.721, "structure_is_from": "the Materials Project"}, {"formula": "La14Ag51", "space_group": "P-6", "share_of_atoms": 0.128, "formation_energy_eV_per_atom": -0.253, "structure_is_from": "the Materials Project"}, {"formula": "La6Pd13Zn4", "space_group": "Im-3m", "share_of_atoms": 0.007, "formation_energy_eV_per_atom": -0.825, "structure_is_from": "the Materials Project"}], "energy_above_that_mixture_meV_per_atom": 42}, "notes_on_the_results": {"notes": ["No lower state came from starting with parallel or opposed spins."]}, "run_times": {"relaxation_and_ground_state": ["The learned potential PET-MAD, first guess at the structure, which DFT may not use (10 atoms): 9 s on 4 vCPUs (AMD EPYC).", "r²SCAN single point, 8 runs (10 atoms): from 10 s (196 k-points, light settings) to 26 s (192 k-points, spin-polarised, light settings) on 4 vCPUs, summing to 2.2 min.", "r²SCAN single point, 4 runs (20 atoms, spin-polarised, light settings): from 12 s (98 k-points) to 19 s (96 k-points) on 16 vCPUs (AMD EPYC), summing to 62 s.", "r²SCAN relaxation (10 atoms, 196 k-points, 7 steps): 29 s on 4 vCPUs (AMD EPYC).", "r²SCAN single point with band energies (10 atoms, 256 k-points, bands at 130 k-points): 10 s on 16 vCPUs (AMD EPYC).", "Together these used 31 vCPU-minutes."]}}